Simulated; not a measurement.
{"formula": "Rb3Pu2ZrSe6", "space_group": "C2/m", "property": "magnetic ground state among collinear orders", "method": {"name": "r²SCAN+rVV10", "program": "dft", "known_error": "On compounds of Ce, Yb and the actinides in our tests, it told rightly whether a magnet has a net moment or is an antiferromagnet in 29 of 41, and gave moments to 30 of 43 that have no magnetic order."}, "notes": ["The moments are spins alone, and a site's is that within a sphere whose radius is about 0.4 of its atom's shortest bond.", "A label such as Se1 counts that element's sites, in the structure's order.", "The values with spin–orbit coupling rest on a further run, with no atom moved and the spins started along c. All the others leave it out. A small change in an actinide's spin doesn't show that the coupling matters little.", "The polarisation is averaged over about 0.1 eV.", "A partly filled 5f shell has several states in r²SCAN, and a calculation can end in one that is up to 0.1 eV per atom above the lowest, with another gap and another ranking of the magnetic orders. In our tests, r²SCAN's volumes for metals with moments on plutonium ran from 6% too small to 10% too large.", "The moments on plutonium are the spins alone, without the orbital moment, which opposes the spin and is usually as large or larger. The real moments on plutonium, and their order, may be quite different, and in many such metals they vanish. With five 5f electrons plutonium's real moment is about 1 μB at most, and with six it is zero, so a larger spin here doesn't mean a larger real moment.", "r²SCAN+rVV10 can give a metal moments that are too large, or that the real one lacks, and can choose the wrong order."], "caution": "Some of these results are doubtful; see the notes after them.", "structure": {"cell": {"a": 7.24, "b": 12.697, "c": 8.25, "beta": 107.36}, "sites": [["Rb", "2a", 0, 0, 0], ["Rb", "4g", 0, 0.3282, 0], ["Pu", "4h", 0, 0.1657, 0.5], ["Zr", "2d", 0, 0.5, 0.5], ["Se", "4i", 0.2515, 0, 0.6994], ["Se", "8j", 0.2217, 0.3439, 0.6966]], "relaxed_in": "r²SCAN+rVV10", "starting_structure": "a calculated one from the Alexandria database"}, "values": {"magnetic_order": "ferromagnetic", "kind_of_order_is_decided_in_this_method": false, "net_moment_μB_per_formula_unit": 11.0, "magnetisation_T": 0.35, "site_moments_μB": {"Pu": 5.01, "Zr": 0.26, "Se1": -0.05, "Se2": -0.04}, "spin_polarisation_at_fermi_level_percent": 100, "whole_band_gap_of_the_insulating_spin_eV": 2.32, "with_spin_orbit": {"sizes_of_spin_moments_μB": {"Pu": 4.79, "Zr": 0.3}, "net_spin_moment_μB_per_formula_unit": 10.68}, "without_it_on_the_same_k_points": {"sizes_of_spin_moments_μB": {"Pu": 5.01, "Zr": 0.26}, "net_spin_moment_μB_per_formula_unit": 11.0}, "list_of_orders": [{"order": "parallel spins", "energy_meV_per_magnetic_atom": 0}, {"order": "spins opposed in none of the Pu–Pu pairs at 4.21 Å and all at 8.24 Å", "energy_meV_per_magnetic_atom": 0.2}, {"order": "spins opposed in 2/3 of the Pu–Pu pairs at 4.21 Å and half at 8.24 Å", "energy_meV_per_magnetic_atom": 16.9}, {"order": "spins opposed in 2/3 of the Pu–Pu pairs at 4.21 Å and none at 8.24 Å", "energy_meV_per_magnetic_atom": 23}, {"order": "spins opposed in all of the Pu–Pu pairs at 4.21 Å and none at 8.24 Å", "energy_meV_per_magnetic_atom": 53}]}, "ground_state": {"method": "r²SCAN+rVV10", "program": "dft", "energy_above_hull_meV_per_atom": 12}, "notes_on_the_results": {"notes": ["By their coarse meshes of k-points, the list's energies can be several meV off.", "The magnetic order is undecided, since the lowest states are too close to rank with confidence. One of them has opposed spins and no net moment, and the values are for another.", "This is the lowest state found from 11 collinear starts. The list's distances and energies, per Pu, are from rougher runs with fewer k-points, on the structure relaxed from parallel spins. With the full k-points, and relaxed only where that promised a gain, the best other state lies 0.5 meV per Pu higher. The list leaves out further states, from +23 up.", "It is a half-metal, with its gap in the minority spin. DFT can miss strong correlation in the 5f bands of plutonium, so the real states at the Fermi level may be quite different."]}}